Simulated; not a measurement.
{"formula": "SrSc4In5", "space_group": "P4/mmm", "property": "optical response and colour of a metal", "method": {"name": "r²SCAN", "program": "dft", "known_error": "In our tests on 21 metals, its reflectance near 633 nm missed the measured one by 4 percentage points in the median, but by 19 to 28 in copper, TiN and AuAl₂, and in an earlier test by 38 in VN."}, "notes": ["The spectrum is that of independent particles, without local fields or spin–orbit coupling. The free electrons' damping isn't calculated, but taken as 0.1 eV. The transitions between bands are smeared by 0.1 eV, and their lifetimes, which would smooth peaks and dips, are left out.", "A reflectance is a flat surface's at normal incidence, and the colour is that of its mirror reflection in daylight. They and ε are means over polarisations. The film is free-standing and has that mean ε, and the sunlight is AM1.5G. The sphere is far smaller than the wavelength, and a value for a range is a mean over photon energy.", "The lowest plasmon is taken as the first energy at which ε₁ rises through zero with an ε₂ under 2, or under 5 if that zero is sharp. The strongest peak of energy loss can lie far higher. Over 8 eV ε₁ often grazes zero, so the plasmon can be many eV wide, and another zero could have counted. Its energy hasn't been tested against measurement."], "structure": {"cell": {"a": 3.645, "c": 18.253}, "sites": [["Sr", "1a", 0, 0, 0], ["Sc", "2g", 0, 0, 0.2199], ["Sc", "2g", 0, 0, 0.4068], ["In", "1d", 0.5, 0.5, 0.5], ["In", "2h", 0.5, 0.5, 0.1275], ["In", "2h", 0.5, 0.5, 0.3137]], "relaxed_in": "r²SCAN", "starting_structure": "a calculated one from the Alexandria database"}, "values": {"unscreened_plasma_energy_of_free_electrons_eV": 3.06, "least_unscreened_plasma_energy_over_polarisations_eV": 1.84, "polarisation_of_plasmon_and_onset": "across c", "lowest_plasmon_eV": 12.16, "interband_onset_eV": null, "reflectance_percent": {"450 nm": 53, "550 nm": 55, "633 nm": 56, "650 nm": 57}, "permittivity_at_633_nm": {"ε1": -2.3, "ε2": 20}, "interband_ε2": {"0.5 eV": 49, "0.75 eV": 38, "1 eV": 39, "1.25 eV": 36, "1.5 eV": 24, "2 eV": 20, "3 eV": 11, "5 eV": 9.6}, "plasmonic_quality_−ε1/ε2_at_633_nm": 0.11, "colour_CIELAB": {"L*": 79, "a*": 0, "b*": 2, "C*": 2}, "sunlight_absorbed_by_an_opaque_piece_percent": 42, "daylight_through_a_10_nm_film_percent": 24, "width_of_hyperbolic_range_eV": 0.02, "absorption_of_a_small_sphere_in_water_um2_per_um3": {"400 to 700 nm": 17, "700 to 1350 nm": 4.9}, "mean_interband_ε2_from_800_to_2500_nm": 36}, "ground_state": {"method": "r²SCAN", "program": "dft", "energy_above_hull_meV_per_atom": 54, "magnetic_order": "none"}, "notes_on_the_results": {"notes": ["The free electrons' plasma energy is 3.06 eV (3.5 across c and 1.8 along c). The plasmon is given for light polarised across c, where the crystal conducts best. That polarisation's ε₁ first rises through zero at 0.58 eV, but with an ε₂ of 34 that is too damped to count as a plasmon. The lowest zero that is sharp, or has little loss, is the plasmon at 12.16 eV.", "Up to 8 eV, the mean ε₂ of the transitions between bands has a local peak of 47 at 0.5 eV. For light polarised across c, the ε₂ of the transitions between bands is already over 1 at 0.3 eV, the lowest energy that is looked at, so no onset is given. A clear window, in which it stays under 1 just above the plasmon, is looked for only where the plasmon lies under 5 eV.", "The absorption of a small sphere of it in water has no strong, clear peak between 0.5 and 5 eV, but rises to 55 μm² per μm³ by 5 eV. The sphere's plasmon needs ε₁ near −3.5 and a small ε₂.", "From 1.52 eV to 1.91 eV, ε₁ is negative for one polarisation and positive for another, and that is the widest of several such stretches. But to count as hyperbolic it has to be larger in size than ε₂ in both, and no such range is 0.05 eV wide. Within that stretch it comes nearest at 1.80 eV, where ε is −3.1 + 23i across c and 1.6 + 23i along c."]}, "run_times": {"this_property": ["r²SCAN single point with independent-particle optics (10 atoms, 288 k-points, 156 bands, k·p interpolation between the k-points): 1.8 min on 4 vCPUs (AMD EPYC)."]}}